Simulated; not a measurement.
{"formula": "CuTa4Se8", "space_group": "P6_3/mmc", "property": "relaxed structure and formation energy", "method": {"name": "r²SCAN", "program": "dft", "known_error": "On compounds other than oxides and halides in our tests, it missed measured formation enthalpies by 0.06 eV per atom and volumes by 1.6% on average. Its competing phases and elements may have used any of our builds. Put on one zero, their energies agreed within 0.13 meV per atom in nine of ten, but about one magnetic run in fifty ended in another state."}, "notes": ["A learned potential took the relaxation's first steps, and DFT finished it. No distortion of lower symmetry was looked for, except any that an order of spins or orbitals brings, so the crystal may be unstable against one.", "The values with spin–orbit coupling rest on a further run, with no atom moved. All the others leave it out.", "The hull is built from a list of measured and predicted phases of these elements, in the same method. Most of those were relaxed by a learned potential and then loosely by DFT, which in a few left the potential's cell as it was.", "In our tests the cohesive energies of 22 transition metals missed by 0.4 eV per atom on average, and a compound carries its elements' errors in proportion.", "The states at the Fermi level are averaged over about 0.1 eV.", "A label such as Ta1 counts that element's sites, in the structure's order.", "The formation energy is relative to fcc Cu, bcc Ta and trigonal Se.", "Our list of phases has no other structure of this formula, so none was compared."], "structure": {"cell": {"a": 6.962, "c": 12.885}, "sites": [["Cu", "2a", 0, 0, 0], ["Ta", "2b", 0, 0, 0.25], ["Ta", "6h", 0.4894, 0.9788, 0.25], ["Se", "4f", "1/3", "2/3", 0.1146], ["Se", "12k", 0.1694, 0.3388, 0.6241]], "relaxed_in": "r²SCAN", "before_relaxation": {"source": "a guess, made by putting other elements into another crystal's structure, and relaxing or resizing it with learned potentials", "space_group": "P6_3/mmc", "cell": {"a": 6.967, "c": 12.992}, "sites": [["Cu", "2a", 0, 0, 0], ["Ta", "2b", 0, 0, 0.25], ["Ta", "6h", 0.494, 0.988, 0.25], ["Se", "4f", "1/3", "2/3", 0.1193], ["Se", "12k", 0.1682, 0.3364, 0.6241]]}}, "values": {"formation_energy_eV_per_atom": -0.857, "energy_above_hull_meV_per_atom": 10, "cohesive_energy_eV_per_atom": 5.16, "band_gap_eV": 0.0, "states_at_fermi_level_per_eV_per_atom": 0.37, "unenhanced_sommerfeld_coefficient_mJ_per_K2_per_mol_of_atoms": 0.87, "density_g_per_cm3": 8.71, "volume_Å3_per_atom": 20.8, "magnetic_order": "none", "formation_energy_with_spin_orbit_eV_per_atom": -0.855, "band_gap_with_spin_orbit_eV": 0.0, "states_at_fermi_level_with_spin_orbit_per_eV_per_atom": 0.38, "dimensions_of_bonding": 3, "is_polar": false, "nearest_neighbours_Å": {"Ta–Se": 2.57, "Cu–Se": 2.59}, "neighbours": {"Cu": "6 Se at 2.59 Å and 2 Ta at 3.22 Å [CuSe₆ octahedron, angles 86 to 94°]", "Ta1": "6 Se at 2.61 Å, 2 Cu at 3.22 Å and 6 Ta at 3.48 Å [TaSe₆ trigonal prism]", "Ta2": "6 Se (2 at 2.57 and 4 at 2.62 Å) and 4 Ta (2 at 3.26 and 2 at 3.48 Å) [TaSe₆ trigonal prism]", "Se1": "3 Ta at 2.57 Å", "Se2": "1 Cu at 2.59 Å and 3 Ta (1 at 2.61 and 2 at 2.62 Å)"}, "lowest_mixture_of_other_formulas": [{"formula": "TaSe2", "space_group": "R3m", "share_of_atoms": 0.923, "formation_energy_eV_per_atom": -0.939, "structure_is_from": "the Materials Project"}, {"formula": "Cu", "share_of_atoms": 0.077}], "energy_above_that_mixture_meV_per_atom": 10}, "notes_on_the_results": {"notes": ["Through its 6 Se, Cu shares faces with 2 Ta, and corners with 12 Ta. Through its 6 Se, Ta1 shares faces with 2 Cu, and edges with 6 Ta. Through its 6 Se, Ta2 shares edges with 6 Ta, and corners with 4 Cu.", "The relaxed crystal is itself among the listed phases, one built by analogy with a form of MnNb₄Se₈.", "No lower state came from starting with parallel or opposed spins."]}, "run_times": {"relaxation_and_ground_state": ["The learned potential PET-MAD, first guess at the structure, which DFT may not use (26 atoms): 10 s on 4 vCPUs (AMD EPYC).", "r²SCAN single point, 4 runs (26 atoms): from 26 s (75 k-points, light settings) to 81 s (32 k-points, spin-polarised) on 4 vCPUs (Intel Xeon), summing to 3.1 min.", "r²SCAN single point, 8 runs: from 10 s (26 atoms, 75 k-points, spin-polarised, light settings) to 2.3 min (52 atoms, 54 k-points, spin-polarised, light settings) on 16 vCPUs, summing to 7.6 min.", "r²SCAN relaxation (26 atoms, 81 k-points, 6 steps): 28 s on 16 vCPUs (Intel Xeon).", "r²SCAN single point with band energies (26 atoms, 108 k-points, bands at 60 k-points): 44 s on 16 vCPUs (Intel Xeon).", "r²SCAN single point with density of states (26 atoms, 75 k-points, 600-point k-mesh for the density of states): 36 s on 16 vCPUs (Intel Xeon).", "r²SCAN+SOC single point with density of states (26 atoms, 75 k-points, 600-point k-mesh for the density of states): 1.9 min on 16 vCPUs (Intel Xeon).", "Together these used 3.2 vCPU-hours."]}}